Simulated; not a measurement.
{"formula": "Ti2GeSi3", "space_group": "Pmmn", "property": "dilute substitutional solute", "of": {"solute": "Ru"}, "method": {"name": "r²SCAN supercell, relaxed in a fixed cell and corrected for its strain", "program": "dft", "known_error": "In pure non-magnetic metals, plain r²SCAN missed 22 measured heats of solution by 0.13 eV on average and up to 0.5, 32 changes of volume by 0.6 Å³ and up to 3.8, with transition metals' the worst, and 18 bindings with a vacancy by 0.07 eV and up to 0.2, and all three heats at saturation were 0.3 to 0.7 eV too high; no compound was checked."}, "notes": ["One atom of Ru took the place of one of Si or Ti or Ge in a supercell of 96 atoms that repeats every 10.1 Å, and the atoms were relaxed in the fixed cell. Each of six unlike sites was calculated.", "No site between the atoms was calculated. Each relaxation kept its starting symmetry, so a lower form with less would have been missed. Zero-point motion and the entropy of vibrations are left out.", "An element's sites are numbered in the order in which the structure lists them."], "structure": {"origin_choice": 2, "cell": {"a": 3.553, "b": 3.582, "c": 13.816}, "sites": [["Ti", "2a", 0.25, 0.25, 0.1443], ["Ti", "2b", 0.25, 0.75, 0.3567], ["Ge", "2a", 0.25, 0.25, 0.8074], ["Si", "2a", 0.25, 0.25, 0.4999], ["Si", "2b", 0.25, 0.75, 0], ["Si", "2b", 0.25, 0.75, 0.6856]], "relaxed_in": "r²SCAN", "starting_structure": "an ordered model of a disordered alloy, made by putting other elements into a structure from the Materials Project or the Crystallography Open Database and relaxing it with the learned potential PET-OMat"}, "values": {"replaces": "Si", "site": ["Si", "2a", 0.25, 0.25, 0.4999], "heat_of_solution_from_its_element_eV": -0.26, "chemical_potential_of_the_replaced_atom_for_that_heat_from_its_element_eV": -0.05, "heat_of_solution_at_saturation_eV": 1.34, "change_of_volume_Å3_per_solute_atom": 1.1}, "ground_state": {"method": "r²SCAN", "program": "dft", "energy_above_hull_meV_per_atom": 38, "magnetic_order": "none"}, "notes_on_the_results": {"notes": ["Its heat of solution on Si1 is −0.26 eV, counted from hcp Ru (space group P6_3/mmc), so dissolving it gives off heat. That is for the growth of the host that favours the solute most, with a chemical potential, counted from the element at 0 K, of −0.05 eV for Si, in equilibrium with elemental Ge and solid TiSi from the Materials Project. It would be 0.31 eV on Ti2, 0.38 eV on Si2, 0.45 eV on Ti1, 0.72 eV on Ge and 0.75 eV on Si3, in the growth that favours each. At saturation the heat on Si1 is 1.34 eV, with chemical potentials, counted from the elements at 0 K, of −1.60 eV for Ru and −0.05 eV for Si, in equilibrium with elemental Ge, solid TiSi from the Materials Project and solid RuSi₂ from the Materials Project. The higher that is, the less dissolves. The host lies 38 meV per atom above its competing phases, which set the chemical potentials. Its own atoms' are on average that much higher, and one element's may be several times that, which would shift the heats.", "Relaxing moves the nearest atoms: 4 Si by 0.05 Å inwards on average; 4 Ti by 0.05 to 0.18 Å outwards. By the cell's stress and the host's bulk modulus, each atom of Ru would swell the crystal by 1.1 Å³, or 7% of a mean atom's volume. The Ru has next to no moment."]}, "run_times": {"this_property": ["Choice of a supercell: 3 s on 16 vCPUs (AMD EPYC).", "r²SCAN single point, 15 runs: from 12 s (12 atoms, 864 k-points) to 4.2 min (96 atoms, 108 k-points) on 16 vCPUs (AMD EPYC), summing to 35 min.", "r²SCAN relaxation in a fixed cell, 12 runs (96 atoms, 16 k-points): from 54 s (4 steps) to 2.1 min (6 steps) on 16 vCPUs (AMD EPYC), summing to 18 min.", "Together these used 14 vCPU-hours.", "Its runs, timed or not, include those on the perfect crystal, but not any shared ones behind its elements' energies and its competing phases."]}}